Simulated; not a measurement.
{"material": "amorphous SiO₂/largely crystalline HfO₂ with an oxide layer of Nb, at 10.9×10¹⁴ cations/cm²", "family": "thinner and thicker dipole layers between amorphous silica and largely crystalline hafnia", "design": {"dopant": "Nb", "codopant": null, "share": 50, "cations": 12}, "added_cations_1e14_per_cm2": {"Nb": 10.88}, "method": "Learned potentials made this structure. NEP89 quenched the two films, and PET-MAD relaxed them, and then, with every mass set to 25 u, melted the middle of the stack at 5000 K, held it at 3200 K for 4.5 ps, cooled it to 1400 K in 9 ps and then to 100 K, and relaxed it. r²SCAN at 500 eV (PAW, Γ point, dipole correction) then relaxed it for up to 12 steps, towards 0.12 eV/Å. Atoms tagged 0 stayed where the potentials put them, and those tagged 2 moved as one body. The undoped stacks' and crystalline oxides' values were calculated beforehand in the DFT code, with the same PAW files. A threshold shift is the vacuum step of a blank, which is the same stack with a layer of HfO₂, less this stack's. The blank's layer has as many cations as this one. What HSE06 adds to the blank is taken from a blank with eight. No cell was tested for whether bonds still join the silica to the hafnia.", "check_against_measurements": "At this dose the method failed its check. With La, Al and Y, mean shifts from the blank were 0.37 V off, where predicting no shift gives 0.29, though the three came out in the measured order. From the stack with no layer, which wasn't the check's zero, they were 0.20 V off. The measured values were interpolated or scaled from other doses, and the other elements and quantities are unchecked at this one. No measured shift was compared for Nb.", "limits": "There is no silicon channel, gate metal or fixed charge, and the layer was put at the interface by hand. The potentials have no explicit long-range electrostatics. PET-MAD's energies favour large dipoles more than r²SCAN's do, so it probably exaggerates differences between layers. The slab's free faces can set its gap. The melt's height is fixed by an assumed volume for each oxide, which the added thickness mostly repeats.", "note": "This is one small glass. Its step scatters from glass to glass by 0.6 to 1.2 V, depending on the layer, so only the mean of many is a prediction. A state's shares are as the DFT code divides it among the atoms, and another division would give other shares.", "zero_of_the_shifts": "The blank only adds HfO₂ to HfO₂, which should shift nothing, yet its vacuum step lies 0.41 ± 0.05 V from that of the stack with no layer, for an unknown cause. So the zero of these shifts is unsure by about that much, and those from the blank were mostly more negative than the measured ones.", "threshold_shift_of_all_cells_V": {"mean": -0.447, "standard_error": 0.063, "cells": 127, "mean_from_the_stack_with_no_layer": -0.03}, "r2SCAN": {"vacuum_step_hafnia_less_silica_eV": -1.718, "slab_gap_eV": 3.292, "highest_filled_state_shares": {"Si": 0.0, "O": 0.95, "Hf": 0.01, "Nb": 0.04}, "lowest_empty_state_shares": {"Si": 0.01, "O": 0.3, "Hf": 0.01, "Nb": 0.68}, "threshold_shift_V": -0.532, "largest_force_left_eV_per_angstrom": 0.044, "dopants": {"Nb": {"effective_coordination_number": 4.73, "oxygen_bond_angstrom": 1.922, "share_of_its_oxygens_on_Si": 0.18, "share_of_its_oxygens_on_Hf": 0.33}}, "Si_O_Si_bridges": 43, "oxygens_on_one_Si": 10, "O_O_bonds": 0}, "structure_from_the_learned_potentials": {"cell_angstrom": [10.5, 10.5, 32.0], "elements": "Si O O O O Si Si O O O Si O Si O O Si Si O Si Si O O O O O O O Si O O Si O O O O O O O Si O Si Si O O Si O Si O O O O Si O O O O Si O O O Si O O Si O O Si O O Si Si Si O Hf Hf O O O O O O O O Hf O Hf O O O O O Hf O Hf O Hf O O O O O Hf Hf O O Hf Hf O O O O O Hf Hf O O O O Hf Hf O O O O Hf Hf O O O O Hf Hf O O Hf Hf O Hf Hf O O O Hf O O Nb O O O O O Nb O O O O Nb O Nb Nb O O O O O O O O O O O O Nb Nb O O Nb Nb Nb Nb O Nb O O O O", "tags": "000001011011011100101010101100101100001101100101011011011110000110100100221222121111112221212121122121112212111222111122122112111222222112212211111111111111111111111111111111111111111111", "positions_angstrom": [[2.89, 8.423, 6.054], [7.888, 6.806, 6.402], [8.286, 2.009, 7.38], [9.665, 8.575, 5.906], [4.387, 8.602, 5.478], [0.111, 3.392, 11.585], [6.776, 9.222, 8.935], [4.126, 3.302, 10.134], [9.819, 3.545, 12.971], [8.072, 8.752, 8.071], [10.086, 9.288, 12.113], [0.146, 6.342, 10.589], [1.938, 3.24, 7.121], [7.324, 10.5, 9.766], [8.122, 6.029, 11.045], [9.336, 5.509, 10.127], [1.843, 8.073, 8.595], [3.144, 2.26, 6.641], [8.003, 7.069, 12.271], [1.388, 6.0, 6.596], [6.2, 2.024, 10.821], [4.971, 0.527, 5.888], [0.669, 8.1, 12.462], [1.742, 9.541, 5.696], [9.707, 3.969, 10.38], [8.966, 5.626, 8.59], [8.714, 8.49, 11.865], [7.182, 10.108, 19.563], [0.643, 9.047, 8.054], [0.4, 2.81, 6.816], [0.585, 0.883, 10.226], [2.182, 4.626, 6.358], [4.164, 8.06, 11.98], [7.321, 8.293, 16.174], [7.006, 9.18, 5.643], [5.868, 2.868, 6.333], [1.496, 6.551, 8.127], [10.315, 5.756, 6.298], [1.327, 7.139, 11.301], [6.095, 8.23, 10.037], [8.16, 8.385, 6.477], [6.942, 0.642, 11.227], [8.164, 0.935, 12.209], [10.125, 0.452, 6.426], [8.85, 5.644, 6.967], [2.162, 1.33, 10.116], [0.329, 9.528, 6.516], [2.055, 8.059, 10.173], [4.987, 1.571, 8.392], [0.048, 1.766, 11.466], [2.382, 6.258, 12.122], [9.874, 1.693, 7.398], [0.138, 9.918, 10.723], [5.888, 10.08, 11.896], [2.157, 7.042, 5.618], [6.486, 7.497, 12.531], [5.65, 8.51, 11.588], [1.697, 3.683, 11.292], [9.846, 7.819, 18.771], [5.635, 9.435, 7.808], [4.702, 1.822, 6.8], [6.578, 3.609, 8.694], [3.113, 8.473, 7.671], [3.45, 7.07, 13.046], [7.196, 7.187, 18.577], [1.97, 3.516, 8.706], [2.548, 2.952, 10.1], [10.328, 1.296, 8.882], [8.047, 4.34, 6.502], [5.498, 2.653, 9.52], [7.188, 3.207, 7.224], [5.518, 9.542, 6.195], [3.512, 2.171, 24.694], [0.011, 0.701, 26.087], [1.509, 7.633, 20.998], [7.007, 2.17, 24.698], [5.256, 4.658, 26.464], [5.262, 7.099, 26.515], [5.401, 8.728, 22.801], [5.263, 9.908, 26.46], [0.086, 3.119, 16.928], [1.621, 8.05, 16.51], [8.742, 8.947, 22.915], [3.565, 10.006, 22.29], [4.3, 5.389, 20.501], [0.202, 4.828, 22.402], [0.008, 4.698, 24.507], [0.006, 7.422, 24.702], [0.016, 9.95, 24.503], [10.321, 0.964, 20.595], [1.764, 9.905, 26.458], [5.327, 7.357, 21.078], [3.508, 4.699, 24.508], [3.549, 4.676, 22.38], [0.009, 2.173, 24.701], [6.851, 4.822, 22.401], [1.658, 8.788, 22.85], [3.509, 7.42, 24.704], [8.757, 4.658, 26.462], [7.062, 0.896, 20.567], [7.014, 7.418, 24.696], [1.633, 2.184, 20.679], [0.092, 9.992, 19.042], [9.062, 5.499, 16.482], [1.763, 1.846, 26.51], [3.512, 0.7, 26.085], [5.284, 2.118, 21.053], [8.755, 7.102, 26.522], [1.871, 10.404, 15.273], [5.168, 6.042, 22.662], [8.763, 3.909, 22.736], [3.515, 9.944, 24.503], [7.01, 5.952, 26.091], [8.758, 3.288, 24.989], [1.898, 0.903, 19.127], [3.474, 2.953, 21.222], [3.487, 8.281, 21.205], [4.997, 2.333, 18.903], [7.008, 0.703, 26.09], [8.759, 8.538, 24.986], [8.697, 1.004, 22.551], [1.757, 4.654, 26.463], [8.763, 9.911, 26.455], [5.299, 3.484, 22.85], [8.754, 2.392, 21.017], [1.759, 8.536, 24.986], [8.786, 2.504, 18.97], [1.889, 0.737, 22.154], [4.673, 7.533, 18.97], [5.257, 1.851, 26.517], [5.258, 3.29, 24.989], [5.262, 8.536, 24.988], [1.753, 7.097, 26.516], [7.01, 9.948, 24.506], [0.004, 5.95, 26.092], [7.085, 10.086, 22.465], [1.737, 3.553, 22.898], [1.76, 3.288, 24.987], [3.506, 5.95, 26.094], [9.036, 5.056, 19.036], [8.757, 1.851, 26.516], [7.01, 4.696, 24.508], [10.447, 10.23, 22.422], [5.084, 1.108, 16.727], [4.257, 6.038, 13.967], [9.472, 1.655, 13.577], [10.12, 6.402, 21.211], [1.762, 8.751, 19.162], [2.677, 8.049, 14.072], [2.797, 1.963, 17.025], [2.199, 3.632, 19.15], [6.026, 8.22, 17.581], [8.431, 1.715, 14.923], [2.2, 6.438, 19.323], [4.626, 7.577, 16.445], [4.722, 3.701, 15.46], [2.854, 7.763, 17.894], [10.258, 10.165, 13.463], [8.803, 6.721, 19.726], [8.99, 3.716, 17.609], [6.939, 3.409, 20.939], [1.957, 5.963, 22.158], [8.514, 6.395, 13.634], [4.117, 0.42, 20.343], [8.602, 10.056, 18.92], [7.337, 3.215, 16.818], [3.031, 5.845, 17.09], [7.258, 6.351, 21.138], [5.021, 4.648, 17.779], [6.051, 9.973, 18.413], [10.497, 8.994, 20.91], [0.042, 3.466, 20.932], [8.442, 6.877, 15.479], [5.518, 2.845, 16.963], [3.598, 9.605, 17.638], [6.833, 8.941, 20.685], [3.764, 0.763, 18.38], [1.16, 8.829, 14.828], [1.129, 1.557, 16.286], [4.748, 5.613, 15.766], [0.678, 1.968, 14.531], [3.387, 4.944, 18.86], [0.117, 0.283, 17.158], [6.516, 5.887, 15.65], [5.287, 0.76, 22.562], [9.905, 8.034, 15.221]]}, "structure_after_r2SCAN": {"cell_angstrom": [10.5, 10.5, 32.0], "elements": "Si O O O O Si Si O O O Si O Si O O Si Si O Si Si O O O O O O O Si O O Si O O O O O O O Si O Si Si O O Si O Si O O O O Si O O O O Si O O O Si O O Si O O Si O O Si Si Si O Hf Hf O O O O O O O O Hf O Hf O O O O O Hf O Hf O Hf O O O O O Hf Hf O O Hf Hf O O O O O Hf Hf O O O O Hf Hf O O O O Hf Hf O O O O Hf Hf O O Hf Hf O Hf Hf O O O Hf O O Nb O O O O O Nb O O O O Nb O Nb Nb O O O O O O O O O O O O Nb Nb O O Nb Nb Nb Nb O Nb O O O O", "tags": "000001011011011100101010101100101100001101100101011011011110000110100100221222121111112221212121122121112212111222111122122112111222222112212211111111111111111111111111111111111111111111", "positions_angstrom": [[2.89, 8.423, 6.054], [7.888, 6.806, 6.402], [8.286, 2.009, 7.38], [9.665, 8.575, 5.906], [4.387, 8.602, 5.478], [0.14, 3.408, 11.591], [6.776, 9.222, 8.935], [4.144, 3.33, 10.122], [9.869, 3.564, 12.987], [8.072, 8.752, 8.071], [10.206, 9.319, 12.132], [0.222, 6.344, 10.588], [1.938, 3.24, 7.121], [7.33, 10.503, 9.762], [8.215, 6.094, 11.077], [9.389, 5.539, 10.123], [1.843, 8.073, 8.595], [3.144, 2.26, 6.641], [8.121, 7.142, 12.298], [1.388, 6.0, 6.596], [6.201, 2.023, 10.819], [4.971, 0.527, 5.888], [0.763, 8.113, 12.458], [1.742, 9.541, 5.696], [9.733, 3.996, 10.392], [8.966, 5.626, 8.59], [8.808, 8.564, 11.88], [7.536, 10.35, 19.7], [0.643, 9.047, 8.054], [0.4, 2.81, 6.816], [0.617, 0.909, 10.217], [2.182, 4.626, 6.358], [4.247, 8.057, 12.022], [7.558, 8.41, 16.267], [7.006, 9.18, 5.643], [5.868, 2.868, 6.333], [1.496, 6.551, 8.127], [10.315, 5.756, 6.298], [1.402, 7.14, 11.308], [6.128, 8.23, 10.056], [8.16, 8.385, 6.477], [6.98, 0.659, 11.225], [8.209, 0.987, 12.191], [10.125, 0.452, 6.426], [8.85, 5.644, 6.967], [2.192, 1.355, 10.106], [0.329, 9.528, 6.516], [2.119, 8.049, 10.165], [4.987, 1.571, 8.392], [0.076, 1.789, 11.456], [2.46, 6.263, 12.147], [9.874, 1.693, 7.398], [0.236, 9.938, 10.732], [5.954, 10.086, 11.922], [2.157, 7.042, 5.618], [6.593, 7.535, 12.566], [5.727, 8.518, 11.615], [1.726, 3.706, 11.295], [10.2, 8.086, 18.922], [5.635, 9.435, 7.808], [4.702, 1.822, 6.8], [6.578, 3.609, 8.694], [3.113, 8.473, 7.671], [3.525, 7.074, 13.076], [7.543, 7.462, 18.718], [1.97, 3.516, 8.706], [2.568, 2.973, 10.098], [10.328, 1.296, 8.882], [8.047, 4.34, 6.502], [5.506, 2.652, 9.518], [7.188, 3.207, 7.224], [5.518, 9.542, 6.195], [3.89, 2.488, 24.842], [0.389, 1.017, 26.235], [1.891, 7.885, 21.124], [7.385, 2.487, 24.846], [5.634, 4.974, 26.611], [5.64, 7.416, 26.662], [5.764, 9.012, 22.947], [5.641, 10.224, 26.608], [0.39, 3.24, 17.02], [1.916, 8.259, 16.625], [9.112, 9.235, 23.055], [3.933, 10.27, 22.417], [4.686, 5.61, 20.647], [0.575, 5.105, 22.536], [0.386, 5.015, 24.654], [0.384, 7.738, 24.849], [0.394, 10.266, 24.65], [10.679, 1.229, 20.742], [2.142, 10.221, 26.606], [5.697, 7.602, 21.22], [3.887, 5.016, 24.656], [3.912, 4.938, 22.533], [0.387, 2.49, 24.848], [7.222, 5.084, 22.54], [2.05, 9.064, 22.985], [3.887, 7.736, 24.852], [9.135, 4.975, 26.61], [7.406, 1.151, 20.689], [7.392, 7.734, 24.843], [2.005, 2.422, 20.789], [0.446, 10.225, 19.194], [9.3, 5.66, 16.549], [2.141, 2.163, 26.658], [3.89, 1.017, 26.233], [5.63, 2.381, 21.171], [9.133, 7.419, 26.669], [2.088, 10.53, 15.23], [5.54, 6.324, 22.798], [9.138, 4.193, 22.872], [3.893, 10.261, 24.651], [7.388, 6.268, 26.238], [9.136, 3.605, 25.137], [2.218, 1.109, 19.25], [3.826, 3.213, 21.379], [3.871, 8.546, 21.318], [5.287, 2.58, 18.998], [7.386, 1.019, 26.237], [9.137, 8.854, 25.134], [9.054, 1.287, 22.686], [2.135, 4.971, 26.61], [9.141, 10.228, 26.602], [5.667, 3.766, 22.993], [9.128, 2.667, 21.155], [2.137, 8.852, 25.134], [9.136, 2.772, 19.116], [2.253, 1.01, 22.293], [5.013, 7.672, 19.075], [5.635, 2.168, 26.664], [5.636, 3.607, 25.136], [5.64, 8.853, 25.135], [2.131, 7.413, 26.664], [7.388, 10.264, 24.653], [0.383, 6.267, 26.24], [7.448, 10.367, 22.606], [2.112, 3.853, 23.061], [2.138, 3.605, 25.134], [3.884, 6.266, 26.242], [9.438, 5.32, 19.114], [9.135, 2.167, 26.664], [7.388, 5.012, 24.655], [10.816, 10.509, 22.561], [5.42, 1.337, 16.87], [4.351, 6.104, 14.054], [9.509, 1.672, 13.593], [10.498, 6.658, 21.328], [2.113, 8.962, 19.262], [2.753, 8.062, 14.099], [3.038, 2.011, 17.054], [2.613, 3.827, 19.24], [6.304, 8.434, 17.718], [8.428, 1.707, 14.908], [2.572, 6.644, 19.443], [4.922, 7.742, 16.548], [4.996, 3.865, 15.606], [3.162, 7.948, 17.982], [10.369, 10.216, 13.468], [9.154, 6.962, 19.834], [9.349, 3.933, 17.713], [7.296, 3.663, 21.084], [2.337, 6.229, 22.27], [8.708, 6.536, 13.669], [4.433, 0.694, 20.467], [8.968, 10.334, 19.086], [7.72, 3.379, 16.9], [3.34, 6.021, 17.208], [7.63, 6.595, 21.266], [5.395, 4.884, 17.864], [6.423, 10.188, 18.543], [10.897, 9.258, 21.062], [0.433, 3.727, 21.078], [8.629, 6.996, 15.521], [5.889, 3.069, 17.077], [4.025, 9.77, 17.796], [7.192, 9.198, 20.836], [4.075, 0.984, 18.459], [1.341, 8.933, 14.916], [1.354, 1.639, 16.295], [4.974, 5.788, 15.837], [0.7, 2.028, 14.603], [3.792, 5.161, 18.999], [0.432, 0.37, 17.242], [6.743, 6.046, 15.627], [5.645, 1.041, 22.684], [10.127, 8.144, 15.326]]}, "run_times": ["melt and quench of 2 cells with the learned potential PET-MAD, 64 runs (186 atoms): 3,165 to 6,610 s each on 4 vCPUs (AMD EPYC, Intel Xeon).", "r²SCAN relaxation, 128 runs (186 atoms): 113 to 1,153 s each on 16 vCPUs (AMD EPYC, Intel Xeon).", "HSE06 single point, 4 runs (186 atoms): 591 to 1,228 s each on 16 vCPUs (AMD EPYC, Intel Xeon)."]}